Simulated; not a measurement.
{"formula": "CoBr3", "space_group": "C2/m", "property": "magnetocrystalline anisotropy and orbital moments", "method": {"name": "r²SCAN with spin–orbit coupling, by second variation with a local stand-in for r²SCAN's exchange–correlation kernel in the spins' response", "program": "dft", "known_error": "On 20 ferromagnetic metals in our tests, given their measured structures and orders, it had the measured easy direction for 15 and the anisotropy constant within a factor of two for 10, but another order can reverse its sign."}, "notes": ["These values belong to the calculated collinear order, which may well not be the real one, and another order would have others.", "The finest k-mesh has 1,728 points, with 118 empty bands and a smearing of 0.1 eV.", "An element's sites are numbered as they come in the structure.", "The remaining notes are on the crystal's structure and ground state.", "r²SCAN+U+rVV10 can choose the wrong magnetic order, or give one to a crystal that really has none."], "caution": "The crystal's structure or ground state is in some doubt; see the notes after the results.", "structure": {"cell": {"a": 6.241, "b": 11.03, "c": 6.319, "beta": 110.23}, "sites": [["Co", "4g", 0, 0.1656, 0], ["Br", "4i", 0.2263, 0, 0.2527], ["Br", "8j", 0.2456, 0.1748, 0.7574]], "relaxed_in": "r²SCAN+U+rVV10 (U = 2.3 eV on Co)", "starting_structure": "a calculated one from the Open Quantum Materials Database"}, "values": {"anisotropy_constant_MJ_per_m3": null}, "ground_state": {"method": "r²SCAN+U+rVV10", "program": "dft", "energy_above_hull_meV_per_atom": 151, "magnetic_order": "ferromagnetic", "kind_of_order_is_decided_in_this_method": false}, "notes_on_the_results": {"notes": ["None of the figures below is given as a value, since it is an oxide or a halide that comes out as a metal, which is often false and then spoils the anisotropy.", "Spin–orbit coupling is added to the collinear state by second variation. In r²SCAN the spin moments within atomic spheres are Co 2.75, Br2 0.27, Br1 0.25 μB. This calculation leaves out the U, so its moments and gap differ from the ground state's. The net spin moment gives μ₀M = 0.44 T.", "The easiest direction comes out as [0.54 0 1]. Spins along [1 0 −0.23] cost 1.22 meV per magnetic atom more, and along b, the hardest, 3.00. The barrier between the first two is K = 1.92 MJ/m³, to within about 0.32 from the k-points and their smearing.", "Orbital moments within atomic spheres, in second variation, with the spins along [0.54 0 1] and then along [1 0 −0.23], and positive where parallel to the atom's spin: Co 0.134 and 0.114; Br2 0.011 and 0.022; Br1 0.014 and 0.005 μB.", "The remaining notes are on the crystal's structure and ground state.", "The crystal's relaxation began in space group P-1 with 8 atoms in the primitive cell, and ended within 0.03 Å of the higher symmetry of space group C2/m.", "The magnetic order is undecided, since the lowest states are too close to rank with confidence.", "The crystal comes out as a metal with its U, which suits insulators: a U favours moments, and an order of charges or orbitals that would open a gap can be missed."]}, "run_times": {"this_property": ["r²SCAN single point with force-theorem magnetic anisotropy, 2 runs (8 atoms, 6×6×6 k-mesh, spin-polarised): 62 s and 7.5 min (12×12×12 k-mesh for the non-self-consistent bands) on 16 vCPUs.", "pymatgen, Ewald sums of magnetic dipoles: 1 s on 4 vCPUs (AMD EPYC).", "Together these used 2.3 vCPU-hours."]}}